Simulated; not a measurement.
{"formula": "Li3HoSb2", "space_group": "P-3m1", "property": "point defect", "of": {"defect": "Li vacancy", "site": ["Li", "1a", 0, 0, 0]}, "method": {"name": "r²SCAN supercell at one k-point, searched from several starting structures in PBEsol, corrected for its size, and set against HSE06's band edges", "program": "VASP 6.6.1, with our DFT code for the band edges and the permittivity, and pydefect 0.10.1 for the correction", "known_error": "This sort of defect wasn't checked systematically, but donors' levels deeper than 0.1 eV were 0.4 eV from measured ones on average, and anion vacancies' 0.6 eV; formation energies were 0.5 eV off for Schottky and Frenkel pairs, nearly all in halides, and a like calculation of neutral oxygen vacancies was 0.8 eV off; those tests had no host whose gap r²SCAN closes."}, "notes": ["The remaining notes are on the crystal's structure and ground state.", "Ho is calculated as trivalent, with its 4f electrons held in the core, so their moment and levels are left out. Its PAW file is pslibrary's, regenerated with an added f projector that was set by agreement with VASP.", "The ground state's values with spin–orbit coupling are our DFT code's without it, plus the changes that VASP finds in r²SCAN, since our DFT code can't add it with our PAW files that hold 4f electrons in the core."], "caution": "Some of these results are doubtful; see the notes after them.", "values": {"host_band_gap_eV": 0.14, "stable_charges": [0, -1], "transition_levels": [{"charges": "0/-1", "above_valence_band_eV": 0.01, "below_conduction_band_eV": 0.13, "kind": "shallow acceptor"}], "formation_energy_with_fermi_level_at_valence_band_top_eV": {"0": -0.2, "-1": -0.19}, "formation_energy_with_fermi_level_in_mid_gap_eV": -0.26, "growth_for_these_energies": {"favours_the_defect": "most", "chemical_potentials_from_elements_at_0_K_eV": {"Li": -1.01}, "in_equilibrium_with": ["elemental Sb", "solid HoSb from the Materials Project"]}, "opposite_growth": {"chemical_potentials_from_elements_at_0_K_eV": {"Li": -0.12}, "in_equilibrium_with": ["solid Li₃Sb from the Materials Project", "solid LiHoSb (structure by analogy)"], "adds_to_formation_energy_eV": 0.89}}, "structure": {"cell": {"a": 4.519, "c": 7.15}, "sites": [["Li", "1a", 0, 0, 0], ["Li", "2d", "1/3", "2/3", 0.1478], ["Ho", "1b", 0, 0, 0.5], ["Sb", "2d", "1/3", "2/3", 0.7469]], "relaxed_in": "r²SCAN", "starting_structure": "a calculated one from the Materials Project"}, "ground_state": {"method": "r²SCAN", "program": "our DFT code", "energy_above_hull_meV_per_atom": 0, "magnetic_order_without_4f_moments": "none"}, "notes_on_the_results": {"notes": ["Its formation energy is below zero at every Fermi level, so either the crystal takes up this defect in bulk, or a competing phase that would limit it isn't listed.", "Charges from +1 to −1 were calculated, in a supercell of 54 atoms whose images lie 10.6 Å apart. There, at one mean-value k-point, away from Γ, VASP relaxed nine defect structures with PBEsol, and then, with r²SCAN, the best at each charge that the defect held. A relaxation stops, often at its first step in the second functional, once it is predicted to gain under 4 meV more in the first or 8 meV in the second, and that gain is counted. One that runs out of steps may have up to 50 meV left. The size correction (after Kumagai and Oba) uses a static permittivity of 24 to 27 by axis, from our DFT code's perturbation theory with r²SCAN. That functional gives this crystal next to no gap, so the permittivity is a rough one, from a coarse k-mesh that avoids the points of high symmetry. Of two sites it is on the one that is lowest at a charge of −1, by 0.12 eV in PBEsol. Its other charges were started only there, and on another site its levels may differ.", "Aligned by the mean electrostatic potential, HSE06's valence-band top lies 0.13 eV below r²SCAN's, and its conduction-band bottom 0.01 eV below r²SCAN's, whose gap is 0.02 eV with the supercell's settings. Since its bands meet or nearly do, r²SCAN's edges needn't be the same states as HSE06's, so whatever rests on them is rough. Spin–orbit coupling is left out, and may narrow that gap by up to a few tenths of an eV. The 4f electrons of Ho are held in the core, so any band edge, level or trapping that they would bring is left out. Unless it is said below, a deep level stays put while those edges move, so its depth changes by that edge's shift.", "The level (0/−1) is shallow: no deeper state of its hole was found by a search that began in PBEsol, and a hydrogen-like model with a calculated band mass of 0.23 free-electron masses binds it by under 0.01 eV.", "At a charge of −1, its 6 nearest Li (at first 2.81 Å away) move about 0.15 Å inwards, and its 6 nearest Sb (at first 3.18 Å away) move about 0.05 Å outwards.", "With so narrow a gap in r²SCAN the bands are far from parabolic, so the band mass is rough, and so is a shallow level's depth.", "The remaining notes are on the crystal's structure and ground state.", "The ground state's bands, in r²SCAN, touch or overlap only slightly, and that functional can close a real gap."]}, "run_times": {"this_property": ["Our DFT code, r²SCAN single point, 2 runs (6 atoms): 8 s (100 k-points) and 14 s (384 k-points) on 4 vCPUs (Intel Xeon).", "Our DFT code, HSE06 single point with band energies (6 atoms, 144 k-points, bands at 3 k-points): 39 s on 16 vCPUs (Intel Xeon).", "Our DFT code, r²SCAN single point with band energies (6 atoms, 196 k-points, bands at 4 k-points): 10 s on 4 vCPUs (Intel Xeon).", "Our DFT code, r²SCAN DFPT permittivity and Born charges with their ground state (6 atoms, 75 k-points): 3.1 min on 4 vCPUs (Intel Xeon).", "Our DFT code, r²SCAN DFPT Γ-point phonons with their ground state (6 atoms, 75 k-points): 7.6 min on 4 vCPUs (Intel Xeon).", "pydefect, finite-size charge corrections, 8 runs: 2 s each on 4 vCPUs (Intel Xeon), summing to 16 s.", "Its runs, timed or not, include those on the perfect crystal, and any on an element, but not those behind its hull of competing phases."]}}